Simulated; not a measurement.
{"formula": "MgRhPt", "space_group": "Imma", "property": "relaxed structure and formation energy", "method": {"name": "r²SCAN", "program": "dft", "known_error": "On alloys and other crystals with few anions or none in our tests, it missed measured formation enthalpies by 0.05 eV per atom and volumes by 1.5% on average. Its competing phases and elements may have used any of our builds. Put on one zero, their energies agreed within 0.13 meV per atom in nine of ten, but about one magnetic run in fifty ended in another state."}, "notes": ["A learned potential took the relaxation's first steps, and DFT finished it. No distortion of lower symmetry was looked for, except any that an order of spins or orbitals brings, so the crystal may be unstable against one.", "The values with spin–orbit coupling rest on a further run, with no atom moved. All the others leave it out.", "The hull is built from a list of measured and predicted phases of these elements, in the same method. Most of those were relaxed by a learned potential and then loosely by DFT, which in a few left the potential's cell as it was.", "In our tests the cohesive energies of 22 transition metals missed by 0.4 eV per atom on average, and a compound carries its elements' errors in proportion.", "The states at the Fermi level are averaged over about 0.1 eV.", "The formation energy is relative to hcp Mg, fcc Rh and fcc Pt.", "Our list of phases has no other structure of this formula, so none was compared."], "values": {"formation_energy_eV_per_atom": -0.453, "energy_above_hull_meV_per_atom": 155, "cohesive_energy_eV_per_atom": 4.73, "band_gap_eV": 0.0, "states_at_fermi_level_per_eV_per_atom": 0.48, "unenhanced_sommerfeld_coefficient_mJ_per_K2_per_mol_of_atoms": 1.13, "density_g_per_cm3": 10.84, "volume_Å3_per_atom": 16.46, "magnetic_order": "none", "formation_energy_with_spin_orbit_eV_per_atom": -0.446, "band_gap_with_spin_orbit_eV": 0.0, "states_at_fermi_level_with_spin_orbit_per_eV_per_atom": 0.51, "dimensions_of_bonding": 3, "is_polar": false, "nearest_neighbours_Å": {"Rh–Rh": 2.57, "Rh–Pt": 2.6, "Mg–Pt": 3.01}, "neighbours": {"Mg": "6 Pt (4 at 3.01 and 2 at 3.09 Å), 6 Rh (2 at 3.02 and 4 at 3.06 Å) and 4 Mg (2 at 3.16 and 2 at 3.20 Å)", "Pt": "4 Rh at 2.60 Å, 2 Pt at 2.61 Å and 6 Mg (4 at 3.01 and 2 at 3.09 Å) [icosahedron]", "Rh": "2 Rh at 2.57 Å, 4 Pt at 2.60 Å and 6 Mg (2 at 3.02 and 4 at 3.06 Å) [icosahedron]"}, "lowest_mixture_of_other_formulas": [{"formula": "MgPt", "space_group": "P4/mmm", "share_of_atoms": 0.667, "formation_energy_eV_per_atom": -0.912, "structure_is_by_analogy": true}, {"formula": "Rh", "share_of_atoms": 0.333}], "energy_above_that_mixture_meV_per_atom": 155}, "structure": {"cell": {"a": 5.22, "b": 5.136, "c": 7.367}, "sites": [["Mg", "4e", 0, 0.25, 0.6296], ["Pt", "4c", 0.25, 0.25, 0.25], ["Rh", "4a", 0, 0, 0]], "relaxed_in": "r²SCAN", "before_relaxation": {"source": "a guess, made by putting other elements into a structure that a learned potential had relaxed, and scaling its cell", "space_group": "Imma", "cell": {"a": 5.062, "b": 5.279, "c": 7.261}, "sites": [["Mg", "4e", 0, 0.25, 0.6244], ["Pt", "4c", 0.25, 0.25, 0.25], ["Rh", "4a", 0, 0, 0]]}}, "notes_on_the_results": {"notes": ["No lower state came from starting with parallel or opposed spins."]}, "run_times": {"relaxation_and_ground_state": ["The learned potential PET-MAD, first guess at the structure, which DFT may not use (6 atoms): 13 s on 4 vCPUs (AMD EPYC).", "r²SCAN single point, 11 runs: from 7 s (6 atoms, 7×7×7 k-mesh, light settings) to 26 s (12 atoms, 192 k-points, spin-polarised, light settings) on 4 vCPUs (AMD EPYC), summing to 2.5 min.", "r²SCAN single point, 2 runs (12 atoms, 192 k-points, spin-polarised, light settings): 11 to 17 s each on 16 vCPUs (AMD EPYC).", "r²SCAN relaxation (6 atoms, 7×7×7 k-mesh, 5 steps): 13 s on 4 vCPUs (AMD EPYC).", "r²SCAN relaxation (6 atoms, 10×10×10 k-mesh, 4 steps): 15 s on 16 vCPUs (AMD EPYC).", "r²SCAN single point with band energies (6 atoms, 8×8×8 k-mesh, bands at 348 k-points): 10 s on 16 vCPUs (AMD EPYC).", "r²SCAN single point with density of states (6 atoms, 6×6×6 k-mesh, 12×12×12 k-mesh for the density of states): 10 s on 4 vCPUs (AMD EPYC).", "r²SCAN+SOC single point with density of states (6 atoms, 6×6×6 k-mesh, 12×12×12 k-mesh for the density of states): 21 s on 16 vCPUs (AMD EPYC).", "Together these used 32 vCPU-minutes."]}}